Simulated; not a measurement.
{"formula": "Sc3NbRh4", "space_group": "P4/mmm", "property": "Bader charges", "method": {"name": "r²SCAN, with Bader's analysis of the density", "program": "our DFT code", "known_error": "In our tests on over 100 crystals, our DFT code's and VASP's mean charges of an element differed by 0.01 e in the median, and by about 0.3 e at most, in perchlorates, where our DFT code's match a calculation with all the electrons."}, "notes": ["Sites are numbered by element in the order of the structure's list, and are given only where an element's atoms differ by 0.05 e or more.", "A Bader charge is not an oxidation state: in a salt it's usually smaller, and in an alloy it also counts how the atoms share the space.", "Our own script averages the atoms' charges, and gives any maximum of the density on a bond between two like atoms of a non-metal or metalloid to those atoms.", "Electrons between the atoms, as in an electride, count as an atom's unless the density has a maximum there."], "values": {"mean_charges_e": {"Sc": 1.56, "Nb": 1.15, "Rh": -1.46}, "charges_of_unlike_sites_e": {"Rh1": -1.58, "Rh2": -1.34}, "mean_basin_volumes_Å3": {"Sc": 10.0, "Nb": 14.2, "Rh": 21.6}}, "structure": {"cell": {"a": 3.118, "c": 13.444}, "sites": [["Sc", "1a", 0, 0, 0], ["Sc", "2g", 0, 0, 0.2476], ["Nb", "1b", 0, 0, 0.5], ["Rh", "2h", 0.5, 0.5, 0.1246], ["Rh", "2h", 0.5, 0.5, 0.3743]], "relaxed_in": "r²SCAN", "starting_structure": "a calculated one from the Alexandria database"}, "ground_state": {"method": "r²SCAN", "program": "our DFT code", "energy_above_hull_meV_per_atom": 60, "magnetic_order": "none"}, "run_times": {"this_property": ["Our DFT code, r²SCAN single point with Bader charges (8 atoms, 676 k-points): 17 s on 4 vCPUs (AMD EPYC)."]}}